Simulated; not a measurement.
{"fragment": "H2", "formula": "H2", "face": "NiAl(110)", "about": "Part of a network of reactions for the thermal atomic layer deposition of NiAl on itself. The slab was cut from the crystal at rev-vdW-DF2's lattice (a = 2.881 Å), and is 6.2 Å thick, with its lowest 50% of atoms held and Al and Ni outermost. In rev-vdW-DF2 it had the lowest surface energy of 8 endings of 5 low-index faces that aren't polar, each in its smallest cell, at chemical potentials midway between those of the film's equilibria with its two neighbouring solids. In rev-vdW-DF2's tests of this slab with Cl, CO and an adatom, a finer k-mesh than the energies' moved an energy of adsorption by up to 0.02 eV (1.2%), a wider cell (where the site was the same) by 0.01 eV (1.1%), and more held layers by 0.04 eV (2.9%), where the percentages are of those energies' mean size.", "method": "Plane-wave PAW DFT. rev-vdW-DF2 made the structures and vibrations, from starts that learned potentials proposed, and r²SCAN+rVV10, optB88-vdW and RPBE are single points on those structures. optB88-vdW is close kin to rev-vdW-DF2, so their agreement shows little, and RPBE has no dispersion, so it binds large fragments too weakly. A star marks what is adsorbed. Each fragment is alone in its cell on a clean face, where a film that grows is crowded and rough. Energies are electronic, with no zero-point energy unless they say so. The slab is Al32Ni32, with its lowest 32 atoms held, in a cell of 0.94 nm² by 22.5 Å, with a dipole correction. Its k-mesh is 2×2 shifted for structures and 3×3 for energies, which are extrapolated from a Gaussian smearing of 0.2 eV. Each energy had a search for lower electronic states. rev-vdW-DF2's also tested for a magnet, and the other methods have spin only where it found one. Free molecules and solids were relaxed in rev-vdW-DF2 too, in cells and meshes of their own, and each method has one cutoff for them and the slab. Atoms count as bonded within 1.22 times the sum of their covalent radii plus 0.1 Å, and hollows of different stacking aren't told apart. Wavenumbers are with the slab held still, so by the reduced mass the stretch of a bond to one of its atoms is too low, by up to about half where that atom is much the lighter.", "search": "The learned potential PET-MAD relaxed 40 starts, which were made by bringing the free molecule down onto the face, so a form that lies behind a barrier isn't among them. It then tried 16 changes to the lowest. Another learned potential relaxed 48 more starts. DFT relaxed 5 of the proposed structures.", "known_errors": ["Against 9 binding energies of H, O and small molecules on Ru, Rh and Ir, derived from measurements, the mean absolute error was 0.33 eV (29% of the mean size) in rev-vdW-DF2, 0.49 (43%) in r²SCAN+rVV10, 0.33 (29%) in optB88-vdW and 0.29 (25%) in RPBE. In rev-vdW-DF2, all of them were too strong. RPBE's error is mostly that of NH₃ and two alkanes, which it binds too weakly or not at all. In rev-vdW-DF2, 7 differences between them of over 0.2 eV (0.61 on average) were 25% off, and 100% had the right sign. So rev-vdW-DF2 missed our pass mark (0.2 eV and 25%, with differences under 50% off and 85% right in sign). Trends between faces are barely tested. No measured case had a halogen, a precursor or a large ligand, or was on Mo or a compound.", "A random 75 early fragments were searched again, about three times as hard and from another seed. In rev-vdW-DF2 that found a state over 0.1 eV lower (3% of a mean formation energy) in 6 of them, by at most 0.8 eV. The larger ones among them had had about 50 to 65 starts on PET-MAD, where later ones have 112."], "adsorption_energy_eV": {"reaction": "H2(g) → H2*", "rev-vdW-DF2": -0.04, "r²SCAN+rVV10": -0.04, "optB88-vdW": -0.05, "RPBE": 0.01, "range": "0.06 eV, of values near zero (0.01 eV without RPBE)", "signs": "too near zero to tell"}, "desorption": {"about": "Whole, by detailed balance with an ideal gas, assuming that every collision sticks with no barrier, on 15 sites a nm². It may react sooner. The adsorbate's atoms vibrate harmonically on a rigid slab, with imaginary modes and those under 50 cm⁻¹ raised to that, which understates the entropy of what is loosely bound.", "°C": [200, 300, 400], "rev-vdW-DF2_zero_point_change_on_adsorbing_eV": 0.03, "free_energy_of_adsorption_at_10_Pa_eV": {"optB88-vdW": [0.65, 0.78, 0.91]}, "log10_rate_constant_per_s": {"optB88-vdW": [11.6, 11.6, 11.5]}, "unbound_at_this_structure_or_too_weakly_bound_for_a_rate_in": ["rev-vdW-DF2", "r²SCAN+rVV10", "RPBE"]}, "in_rev-vdW-DF2": {"bonded": "no bond to the slab", "bonds_to_the_slab_Å": "none, and the nearest contact is 3.40 Å", "own_bonds_Å": {"H1–H2": 0.75}, "bader_charge_e": -0.02, "bader_charges_e": {"H1": -0.01, "H2": -0.01}, "work_function_eV": {"clean": 4.89, "with_it": 4.89}, "largest_move_of_a_slab_atom_Å": 0.0, "wavenumbers_cm-1": "38i 68 114 156 185 4267", "structure_Å": "H1 0.00 0.00 3.97; H2 0.00 -0.02 3.22"}, "run_times": ["a search for a fragment's poses with the learned potential PET-MAD (66 atoms): 73 s on 16 vCPUs (AMD EPYC).", "relaxations with a learned potential, and not DFT (66 atoms): 2 s on one shared H100.", "rev-vdW-DF2 relaxation of a slab, 6 runs (64 to 66 atoms): 23 to 95 s each on 16 vCPUs (AMD EPYC).", "rev-vdW-DF2 single point on a slab, with a search for lower electronic states, 3 runs (64 to 66 atoms): 11 to 148 s each on 16 vCPUs (AMD EPYC).", "r²SCAN+rVV10 single point on a slab, with a search for lower electronic states, 2 runs (64 to 66 atoms): 68 to 71 s each on 16 vCPUs (AMD EPYC).", "optB88-vdW single point on a slab, with a search for lower electronic states, 2 runs (64 to 66 atoms): 18 to 19 s each on 16 vCPUs (AMD EPYC).", "RPBE single point on a slab, with a search for lower electronic states, 2 runs (64 to 66 atoms): 14 to 17 s each on 16 vCPUs (AMD EPYC).", "rev-vdW-DF2 force constants of an adsorbate by finite differences in the DFT code (66 atoms): 89 s on 16 vCPUs (AMD EPYC)."]}